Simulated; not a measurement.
{"formula": "FeCuZn", "space_group": "I4mm", "property": "orbital make-up of the electronic states", "method": {"name": "r²SCAN, with Löwdin's projections of the states", "program": "our DFT code", "known_error": "In our tests on 61 crystals, our DFT code and VASP agreed within 0.05 eV on a centre and 1 point on a share nine times in ten, but another choice of orbitals often changes a share by 10 to 60% of itself, and typically moves a centre by 0.1 eV, or by 0.3 for an early metal's d and 0.7 for a metal's p."}, "notes": ["Our DFT code projects the states on free atoms' orbitals, made orthogonal by Löwdin's method, and our own script averages over energy, so counts and shares are approximate.", "A shell's centre is the mean energy of the middle 80% of its filled states, over all its element's atoms, and its marks are the means around their 10% and 90% points. Its count includes its share of the bonds, so a formally empty shell has one too.", "In our tests against measurement (in arXiv:1505.05245 and arXiv:2007.11150), r²SCAN put the d states of Zn and Cd 1.6 to 3.2 eV too high.", "Energies are from the Fermi level, and states are counted down to −12 eV, or −17 for Zn 3d. A shell may have gaps between its marks, so its centre is a mean and needn't be a level. Weight in a distant band can pull a mark far out, and the centre too.", "Densities of states are of both spins, and are converged to about 5%, except beside narrow peaks and in dips. Those at the Fermi level are averaged over about 0.1 eV, so beside a steep edge they take in its tail.", "The rest of the states lies in shells that aren't named, such as most elements' outer s, or in no orbital, as between the atoms. Most metals' empty p shells aren't projected on, so their neighbours' counts and shares take in part of that weight.", "The remaining notes are on the crystal's structure and ground state.", "r²SCAN puts the magnetic metals Cr, Fe and Co too low in energy beside many of their compounds, so one that has been made can seem unstable, most of all where that element is among its competing phases.", "r²SCAN can give a metal moments that are too large, or that the real one lacks, and can choose the wrong order."], "structure": {"cell": {"a": 2.589, "c": 11.003}, "sites": [["Fe", "2a", 0, 0, 0], ["Cu", "2a", 0, 0, 0.3363], ["Zn", "2a", 0, 0, 0.6709]], "relaxed_in": "r²SCAN", "starting_structure": "a calculated one from the Alexandria database"}, "values": {"filled_shells": {"Fe 3d": {"electrons_per_atom": 6.8, "centre_eV": -2.83, "lower_mark_eV": -4.7, "upper_mark_eV": -0.8}, "Cu 3d": {"electrons_per_atom": 9.8, "centre_eV": -3.33, "lower_mark_eV": -4.6, "upper_mark_eV": -2.2}, "Zn 3d": {"electrons_per_atom": 10.0, "centre_eV": -7.75, "lower_mark_eV": -8.3, "upper_mark_eV": -7.1}}, "states_at_the_fermi_level_per_eV_per_atom": 0.44, "mean_states_per_eV_per_atom_in_ranges_from_the_fermi_level": {"−1.5 to 0 eV": 0.6, "−0.3 to 0 eV": 0.41, "0 to 0.3 eV": 0.49, "0 to 1.5 eV": 0.53}, "shares_at_the_fermi_level_percent": {"Fe 3d": 53, "Cu 3d": 9, "Zn 3d": 1, "the rest": 38}, "states_at_the_fermi_level_per_eV_per_atom_of_its_element": {"Fe 3d": 0.69, "Cu 3d": 0.11, "Zn 3d": 0.01}}, "ground_state": {"method": "r²SCAN", "program": "our DFT code", "energy_above_hull_meV_per_atom": 91, "magnetic_order": "ferromagnetic"}, "notes_on_the_results": {"notes": ["Within 1.5 eV of the Fermi level the density of states, per eV and atom and averaged over about 0.1 eV, is highest (0.90) at +1.35 eV. Within 1.5 eV of the Fermi level it is lowest (0.32) at +0.85 eV."]}, "run_times": {"this_property": ["Our DFT code, r²SCAN single point with density of states (3 atoms, 14×14×14 k-mesh, 26×26×26 k-mesh for the density of states, spin-polarised): 88 s on 16 vCPUs (Intel Xeon)."]}}